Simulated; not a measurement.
{"formula": "SrLa4N5", "space_group": "Immm", "property": "magnetic moments under pressure", "method": {"name": "r²SCAN, from cells of slightly less and more volume with the shape and atoms relaxed, at 0 K", "program": "dft", "known_error": "In our tests of r²SCAN on three strongly magnetic metals, the net moment's fall with pressure was within 12% of the measured one in two of them, but three times too small in YFe₂, and in 29 crystals whose d ln m/d ln V was 1 or more, another meta-GGA found no magnetic order in half, and typically differed by a factor of two in the rest."}, "caution": "Some of these results are doubtful; see the notes after them.", "structure": {"cell": {"a": 3.728, "b": 5.343, "c": 18.648}, "sites": [["Sr", "2a", 0, 0, 0], ["La", "4i", 0, 0, 0.1979], ["La", "4i", 0, 0, 0.4007], ["N", "2d", 0.5, 0, 0.5], ["N", "4j", 0.5, 0, 0.1115], ["N", "4j", 0.5, 0, 0.3068]], "relaxed_in": "r²SCAN", "starting_structure": "a calculated one from the Alexandria database"}, "values": {"log_moment_slope_with_log_volume": null, "hydrostatic_bulk_modulus_GPa": 102}, "ground_state": {"method": "r²SCAN", "program": "dft", "energy_above_hull_meV_per_atom": 61, "magnetic_order": "ferromagnetic", "kind_of_order_is_decided_in_this_method": false}, "notes_on_the_results": {"notes": ["With 2% less and more volume (steps of 0.02 in ln V), and the shape and atoms relaxed, in the same magnetic order, the pressure changes by +2.13 and −1.96 GPa, which is a bulk modulus of 102 GPa. Each 1% of volume changes a by 0.30%, b by 0.38% and c by 0.32%.", "The integral of the spin density's size, which is 0.11 μB per atom, changes by −6.32% when squeezed and by +3.41% when stretched. Those make no single slope, as where the spin state changes. The squeezed side alone gives a d ln m/d ln V of 3.16 and the stretched side 1.70, and neither counts as a result.", "Its elastic constants didn't settle whether the structure is mechanically stable, and these results are for it with its symmetry kept.", "The remaining notes are on the crystal's structure and ground state.", "The magnetic order is undecided, since the lowest states are too close to rank with confidence. DFT often gives a metal weak moments that the real one lacks, so this one's may not be real."]}, "run_times": {"this_property": ["r²SCAN relaxation in a fixed cell, 8 runs (10 atoms, 480 k-points, spin-polarised): from 16 s to 55 s (both of those: 4 steps) on 16 vCPUs, summing to 5.1 min."]}}